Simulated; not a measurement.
{"formula": "Sb2Se3", "space_group": "Pnma", "property": "a dopant's or impurity's charge states, levels and formation energy", "of": {"defect": "Ca on Sb's site", "site": ["Sb", "4c", 0.0304, 0.25, 0.171]}, "series": ["Guests on Sb's site in Sb2Se3 (Pnma)", "Ca on Sb's site in different crystals"], "results": {"r²SCAN+rVV10": {"method": {"name": "r²SCAN+rVV10 supercell at one k-point, searched from several starting structures in PBEsol, corrected for its size, and set against HSE06's band edges, with the energies of the states that are stable or nearly so from a larger supercell of 120 atoms at four k-points", "program": "VASP 6.6.1 for the supercells and the alignment of the band edges, and our DFT code for the host's permittivities, gap in HSE06 and competing phases, with our own scripts for the search, the relaxations and the size correction", "known_error": "As it's run here, 23 levels of single acceptors were 0.20 eV from measured ones on average, or 48% of their mean depth, and mostly too deep. It gave no value for 1 more, which may be the harder ones. The tests of the method as it's run here weren't blind: the calculation, and our rules for which values count, were refined after results on those cases had been seen, though nothing was fitted to them. With earlier builds and no larger supercell, a blind test missed our pass mark on 15 acceptors, whose depths were 0.20 eV from measured ones on average (75% of the mean depth), and mostly too large. Formation energies were checked only for 8 interstitial 3d metals in Si, and were 0.43 eV (16%) from measured ones on average, and mostly too low.", "formation_energies": "They are VASP's, all shifted by under 0.01 eV, which is our DFT code's difference from it on single points at a charge of −1, each with its own elements. That is because VASP's PAW files here are lighter."}, "values": {"host_band_gap_in_HSE06_eV": 1.41, "stable_charges": [1, -1], "transition_levels": [{"charges": "+1/-1", "above_valence_band_eV": 0.32, "below_conduction_band_eV": 1.1}], "formation_energy_with_fermi_level_at_valence_band_top_eV": {"+1": 0.3, "0": 0.93, "-1": 0.93}, "formation_energy_with_fermi_level_in_mid_gap_eV": 0.23, "growth_for_these_energies": {"favours_the_defect": "most", "chemical_potentials_from_elements_at_0_K_eV": {"Ca": -4.64, "Sb": -0.71}, "in_equilibrium_with": ["solid SbSe₂ (structure by analogy)", "solid CaSe from the Materials Project"]}}, "bader_charges": {"method": "Bader's partition of r²SCAN+rVV10's density in our DFT code, on VASP's structures and spins, in units of e. They are usually much smaller than formal charges.", "by_the_cell's_charge": {"+1": {"guest": 1.5, "atom_that_it_replaces": 1.01, "nearest_neighbours": [{"element": "Se", "count": 7, "mean_charge": -0.68, "in_the_perfect_crystal": -0.67}]}, "−1": {"guest": 1.5, "atom_that_it_replaces": 1.01, "nearest_neighbours": [{"element": "Se", "count": 7, "mean_charge": -0.8, "in_the_perfect_crystal": -0.67}]}}}, "second_code": {"method": "Our DFT code repeated the stable states in r²SCAN+rVV10 as single points on VASP's structures and spins, with its own PAW files and its own energies of the elements. It then searched each for a lower electronic state, with the spin free and the atoms held. The structures, the band edges, any change in a larger supercell and any hydrogen-like estimate are taken from the first calculation, so those aren't checked.", "levels_above_valence_band": {"(+1/−1)": {"VASP_eV": 0.32, "dft_eV": 0.33, "difference_as_percent_of_the_gap": 1.0}}, "formation_energy_from_the_elements_in_mid_gap": {"VASP_eV": -3.7, "dft_eV": -3.71, "difference_as_percent": -0.1}, "search_by_charge": {"+1": "It found no state more than 0.05 eV lower.", "−1": "It found no state more than 0.05 eV lower."}}}, "HSE06": {"method": {"name": "HSE06 supercell at one k-point, with the atoms relaxed from where r²SCAN+rVV10 left them after a search in PBEsol, and corrected for its size, with r²SCAN+rVV10's changes of energy in a larger supercell of 120 atoms at four k-points", "program": "Our DFT code, after the semilocal runs in VASP 6.6.1, with our own scripts for the search, the relaxations and the size correction", "known_error": "As it's run here, 22 levels of single acceptors were 0.12 eV from measured ones on average, or 29% of their mean depth. It gave no value for 2 more, which may be the harder ones. The tests of the method as it's run here weren't blind: the calculation, and our rules for which values count, were refined after results on those cases had been seen, though nothing was fitted to them."}, "values": {"host_band_gap_eV": 1.44, "stable_charges": [1, -1], "transition_levels": [{"charges": "+1/-1", "above_valence_band_eV": 0.39, "below_conduction_band_eV": 1.05}]}}, "DD-RSH-CAM": {"method": {"name": "DD-RSH-CAM supercell at one k-point, with the atoms relaxed from where r²SCAN+rVV10 left them after a search in PBEsol, and corrected for its size, with r²SCAN+rVV10's changes of energy in a larger supercell of 120 atoms at four k-points", "program": "Our DFT code, after the semilocal runs in VASP 6.6.1, with our own scripts for the search, the relaxations and the size correction", "known_error": "As it's run here, 20 levels of single acceptors were 0.53 eV from measured ones on average, or 122% of their mean depth, and mostly too deep. We count that as a miss. It gave no value for 4 more, which may be the harder ones. The tests of the method as it's run here weren't blind: the calculation, and our rules for which values count, were refined after results on those cases had been seen, though nothing was fitted to them."}, "values": {"host_band_gap_eV": 1.37, "stable_charges": [1, -1], "transition_levels": [{"charges": "+1/-1", "above_valence_band_eV": 0.35, "below_conduction_band_eV": 1.02}]}}}, "agreement": "The functionals r²SCAN+rVV10, HSE06 and DD-RSH-CAM agree that this defect can turn positive (a donor level) or negative (an acceptor level), and that it is stable at a charge of +1 and −1. A level counts here however deep it is, and needn't dope the crystal. The one level that can be compared is (+1/−1): r²SCAN+rVV10, HSE06 and DD-RSH-CAM put it 23%, 27% and 26% of the way up their gaps, and differ by 4% of the gap. These results aren't independent: the hybrids start from r²SCAN+rVV10's structures and spins, or from each other's, and try no other charge, and r²SCAN+rVV10 takes HSE06's band edges.", "formation_energy_from_the_elements_in_mid_gap": {"about": "The guest comes from its element at 0 K, and any atom that it replaces returns to its own, so no compound limits their chemical potentials. The Fermi level is in the middle of HSE06's gap, and each method has its own lowest charge there. The elements have r²SCAN's structures and magnetic orders in each method, but for weak moments and moves worth under 0.05 eV, and any change that r²SCAN found in a larger supercell is added in each. Unless it's noted otherwise, the r²SCAN and rev-vdW-DF2 values are VASP's, shifted by our DFT code's difference from it on single points in r²SCAN. The HSE06 value comes from the same code and supercells as its levels, with no dispersion forces. The rev-vdW-DF2 value comes from single points in VASP on r²SCAN's structures and spins, at each charge within 0.5 eV of the lowest in r²SCAN. HSE06's and rev-vdW-DF2's formation energies haven't been checked against measurements.", "r²SCAN+rVV10": {"program": "VASP, shifted towards our DFT code", "charge": -1, "energy_eV": -3.71}, "HSE06": {"program": "our DFT code", "charge": -1, "energy_eV": -3.51, "by_charge_with_fermi_level_at_valence_band_top_eV": {"+1": -3.57, "−1": -2.79}}, "rev-vdW-DF2": {"program": "VASP, shifted towards our DFT code", "charge": -1, "energy_eV": -3.29}, "agreement": {"on_the_sign": "they agree", "spread_eV": 0.42, "spread_as_percent_of_the_mean_size": 12}}, "explaining_quantities": {"about": "These are for the first supercell, and the charges that came out stable, except those whose energy is only an estimate. Each functional relaxes from the last one's structure, and stops once it's predicted to gain under 8 meV more (16 in r²SCAN, after its first step), so distances may be a few hundredths of an Å off its own minimum, or still the last one's. One k-point can split bonds that should be equal, by as much as 6% for a soft centre in a narrow gap, and so a splitting of that size doesn't show a real distortion. A guest's move off its site may be false too. Orbitals are Kohn–Sham ones at the supercell's one k-point, which misses the band edges, and count from that functional's own valence-band top with no correction for the cell's charge, so they aren't transition levels. The nearest atoms needn't all be bonded.", "host_band_edges_on_r²SCAN+rVV10's_structure_with_the_mean_potentials_aligned": {"r²SCAN+rVV10": {"valence_band_top_eV": 0.0, "conduction_band_bottom_eV": 1.09}, "HSE06": {"valence_band_top_eV": -0.21, "conduction_band_bottom_eV": 1.21}}, "host_static_permittivity_in_r²SCAN_principal_values": [12.8, 101.4, 108.6], "r²SCAN+rVV10": {"moments_and_shares": "within VASP's atomic spheres", "nearest_atoms_of_the_replaced_atom_Å": {"Se": [2.67, 2.68, 2.69, 3.2, 3.22, 3.25]}, "by_charge": {"+1": {"nearest_atoms_Å": {"Se": [2.91, 2.95, 2.97, 2.99, 3.02, 3.09, 3.17]}, "guest_off_its_site_Å": 0.66, "largest_move_of_a_host_atom_Å": 0.81, "the_cell's_moment_μB": 0, "highest_filled_orbital": {"eV": -0.13, "percent_on_the_guest": 0}, "lowest_empty_orbital": {"eV": 1.15, "percent_on_the_guest": 0}}, "-1": {"nearest_atoms_Å": {"Se": [2.92, 2.96, 2.98, 3.02, 3.05, 3.08, 3.53]}, "guest_off_its_site_Å": 0.31, "largest_move_of_a_host_atom_Å": 0.15, "the_cell's_moment_μB": 0, "highest_filled_orbital": {"eV": -0.04, "percent_on_the_guest": 0}, "lowest_empty_orbital": {"eV": 1.4, "percent_on_the_guest": 0}}}}, "HSE06": {"moments_and_shares": "Hirshfeld's and Voronoi's, in our DFT code", "nearest_atoms_of_the_replaced_atom_Å": {"Se": [2.64, 2.66, 2.67, 3.21, 3.25, 3.26]}, "by_charge": {"+1": {"nearest_atoms_Å": {"Se": [2.93, 2.95, 2.99, 3.0, 3.01, 3.08, 3.19]}, "guest_off_its_site_Å": 0.68, "largest_move_of_a_host_atom_Å": 0.86, "the_cell's_moment_μB": 0, "highest_filled_orbital": {"eV": -0.13, "percent_on_the_guest": 0}, "lowest_empty_orbital": {"eV": 1.64, "percent_on_the_guest": 0}}, "-1": {"nearest_atoms_Å": {"Se": [2.92, 2.96, 2.97, 3.05, 3.06, 3.08, 3.57]}, "guest_off_its_site_Å": 0.32, "largest_move_of_a_host_atom_Å": 0.16, "the_cell's_moment_μB": 0, "highest_filled_orbital": {"eV": -0.03, "percent_on_the_guest": 0}, "lowest_empty_orbital": {"eV": 1.8, "percent_on_the_guest": 0}}}}, "DD-RSH-CAM": {"moments_and_shares": "Hirshfeld's and Voronoi's, in our DFT code", "nearest_atoms_of_the_replaced_atom_Å": {"Se": [2.66, 2.67, 2.68, 3.21, 3.25, 3.25]}, "by_charge": {"+1": {"nearest_atoms_Å": {"Se": [2.93, 2.95, 2.99, 2.99, 3.02, 3.08, 3.18]}, "guest_off_its_site_Å": 0.68, "largest_move_of_a_host_atom_Å": 0.85, "the_cell's_moment_μB": 0, "highest_filled_orbital": {"eV": -0.14, "percent_on_the_guest": 0}, "lowest_empty_orbital": {"eV": 1.54, "percent_on_the_guest": 0}}, "-1": {"nearest_atoms_Å": {"Se": [2.92, 2.96, 2.97, 3.04, 3.05, 3.08, 3.55]}, "guest_off_its_site_Å": 0.32, "largest_move_of_a_host_atom_Å": 0.16, "the_cell's_moment_μB": 0, "highest_filled_orbital": {"eV": -0.04, "percent_on_the_guest": 0}, "lowest_empty_orbital": {"eV": 1.72, "percent_on_the_guest": 0}}}}}, "structure": {"host": {"relaxed_in": "r²SCAN+rVV10", "relaxed_by": "our DFT code", "cell": {"a": 12.011, "b": 3.989, "c": 11.609}, "sites": [["Sb", "4c", 0.0304, 0.25, 0.171], ["Sb", "4c", 0.3552, 0.25, 0.9615], ["Se", "4c", 0.0531, 0.25, 0.6286], ["Se", "4c", 0.2104, 0.25, 0.3061], ["Se", "4c", 0.3721, 0.25, 0.5542]], "starting_structure": "a measured one from the Crystallography Open Database"}, "defect_in_r²SCAN+rVV10": {"supercell_vectors_Å": [[0.0, 0.0, -11.609], [0.0, -11.966, 0.0], [-12.011, 0.0, 0.0]], "the_16_nearest_atoms_from_the_guest_by_charge_Å": {"+1": [["Se", 1.95, -1.93, -0.98], ["Se", -0.44, 1.87, 2.24], ["Se", -1.22, -0.1, -2.71], ["Se", 1.72, 1.97, -1.44], ["Se", 2.79, -0.71, 0.91], ["Se", -0.39, -2.1, 2.23], ["Se", -3.17, -0.11, 0.13], ["Sb", 0.59, 3.91, -0.17], ["Sb", 0.61, -4.12, 0.1], ["Sb", 0.05, 1.92, -3.86], ["Sb", 1.89, 2.0, 3.35], ["Sb", 2.03, -2.15, 3.2], ["Sb", -1.52, -0.04, 4.26], ["Sb", -0.01, -2.04, -4.23], ["Sb", -4.01, 1.9, -1.69], ["Sb", -3.93, -2.12, -1.71]], "-1": [["Se", 2.51, 0.01, 1.49], ["Se", 1.48, 2.1, -1.46], ["Se", 1.48, -2.12, -1.48], ["Se", -1.55, 0.03, -2.59], ["Se", -0.67, -1.94, 2.26], ["Se", -0.66, 1.98, 2.26], ["Se", -3.52, 0.02, 0.21], ["Sb", 0.34, 4.0, -0.13], ["Sb", 0.33, -4.01, -0.15], ["Sb", 1.75, -1.93, 3.23], ["Sb", 1.75, 1.92, 3.24], ["Sb", -0.34, -1.97, -3.96], ["Sb", -0.34, 2.05, -3.94], ["Sb", -1.75, 0.04, 4.27], ["Sb", 4.21, 0.0, -2.46], ["Se", 2.46, -4.0, 1.51]]}}}, "notes": {"on all the methods": ["Charges from +1 to −1 were calculated, in a supercell of 60 atoms whose images lie 11.6 Å apart. There, at one mean-value k-point, away from Γ, VASP relaxed 61 defect structures with PBEsol, and then, with r²SCAN+rVV10, the best at each charge that the defect held. A relaxation stops, often at its first step in the second functional, once it is predicted to gain under 4 meV more in the first or 8 meV in the second (16 after its first step), and that gain is counted. One that runs out of steps may have up to 50 meV left. The size correction (after Kumagai and Oba) uses a static permittivity of 13 to 109 by axis. Of the structures in PBEsol, 20 began from random distortions on the reported site, at charges of +1, 0 and −1, and two of these came to no usable end. Where PBEsol left other forms near the best there, the lowest few were relaxed in r²SCAN+rVV10 too. Last, two in PBEsol began from the best structure of a nearby charge. That stage found no clearly lower state that is counted. Each of two sites of Sb had its own search through the charges. The numbers here are for the site Sb1, on which the defect costs least in r²SCAN+rVV10, to within 0.05 eV, at a charge of +1.", "The levels on the other site are only for information, and are from r²SCAN+rVV10's energies in the first supercell, counted from HSE06's valence-band top. On Sb2 it costs 0.14 eV more in mid-gap, and has (+1/−1) at 0.27 eV.", "This Ca has no valence electron left to give once the defect's charge is −1, so at +1 the further holes are on the host's atoms.", "Only the nearest neighbours are listed, so longer bonds may be left out.", "An element's sites are numbered in the order in which the structure lists them.", "Every value leaves out spin–orbit coupling, which in r²SCAN+rVV10 narrows the host's gap by 0.09 eV (8%).", "The host was relaxed with its symmetry kept. On a coarser k-mesh that both codes took, VASP's gap with the supercell's PAW files differs from our DFT code's in HSE06 by −0.030 eV (−2.1%), and in DD-RSH-CAM by −0.054 eV (−4.0%). The conduction-band bottom is set by our DFT code's gap, so depths below it from VASP's cells would change by as much against VASP's own.", "DD-RSH-CAM's share of exact exchange comes from the electronic permittivity in r²SCAN, and wasn't made self-consistent. Fitted to the screening in the random-phase approximation on r²SCAN's bands, its inverse range is 1.19 Å⁻¹.", "The search can still miss a lower structure. In 91 settled defects of a random sample, twelve further random starting structures at each charge that they held lowered the least energy at some Fermi level by over 0.1 eV in 11, in r²SCAN's first supercell. The median of those falls was 0.4 eV (17% of the gap), and the largest 1.9 eV. Counting unstable charges too, 27 of 424 states fell by over 0.1 eV. This record's values include no such further random structures.", "To scale any error here, 0.1 eV is 7.1% of this crystal's gap in HSE06. The tests and other runs of ours that the methods' notes cite mostly used earlier builds of the programs."], "on r²SCAN+rVV10": ["Aligned by the mean electrostatic potential, HSE06's valence-band top lies 0.21 eV below r²SCAN+rVV10's, and its conduction-band bottom 0.12 eV above r²SCAN+rVV10's, whose gap is 1.09 eV with the supercell's settings. Unless it is said below, a deep level stays put while those edges move, so its depth changes by that edge's shift.", "With r²SCAN+rVV10, VASP also relaxed the states that are stable or nearly so in a larger supercell, of 120 atoms whose images lie 16.7 Å apart, and corrected them likewise. That changed their energies by 0.00 eV at +1, −0.04 eV at 0 and −0.02 eV at −1. In that cell they and the perfect crystal were last relaxed with four k-points in place of one, which by itself changed their energies by up to 0.02 eV, except that a state with a trapped or a widely spread carrier kept one, and takes that change from a state without it. The results include those changes, while the structures are the first cell's. Any other charge takes the change of the nearest one that was repeated. Counting from the valence-band top, the first cell alone gave (+1/−1) at 0.32 eV.", "The level (+1/−1) takes more than one electron at once (negative U), and there the charge 0 lies 0.31 eV higher.", "At a charge of −1, it has 7 Se at 2.92 to 3.53 Å, where Sb had 6 Se at 2.67 to 3.23 Å, and lies 0.3 Å off the site. At a charge of +1, it has 7 Se at 2.91 to 3.17 Å, where Sb had 6 Se at 2.67 to 3.23 Å, and lies 0.7 Å off the site, and one Se atom has moved 0.8 Å off its site, and two Se have formed a bond of 2.41 Å.", "With the Fermi level less than 0.48 eV below the conduction-band bottom its energy is below zero, so it would form until it had pushed the Fermi level back.", "The chemical potentials rest on energies at 0 K in r²SCAN+rVV10, by our DFT code, of the elements, the host and any competing phases, each relaxed within its symmetry and searched for lower magnetic states in small cells. Those phases were picked from lists of known and predicted crystals by earlier calculations and learned potentials' estimates, so one may have been missed. Unmeasured cells that seem to be only the host with a little of the guest weren't counted.", "The potentials depend on a compound of which our lists have no measured structure. If it isn't really so stable, the defect would usually cost less."], "on HSE06": ["Our DFT code then relaxed the perfect cell and three of the defect's structures in HSE06, on the same lattice but without dispersion forces. The perfect cell's atoms moved by up to 0.03 Å, which gained 0.14 eV, and the defect's structures were given the same moves beforehand. The valence-band top and the gap of 1.44 eV are HSE06's by our DFT code for the crystal's own cell, whose atoms were relaxed likewise, but on a k-mesh and with its symmetry kept. That widened the gap by 0.03 eV.", "At each structure's end our DFT code searched for a lower electronic state, with the net spin free. The atoms were held in that search, so it can miss a state that is lower only once they have moved. For the states that count it found none more than 0.03 eV lower.", "With r²SCAN+rVV10, VASP also relaxed the states that are stable or nearly so in a larger supercell, of 120 atoms whose images lie 16.7 Å apart, and corrected them likewise. That changed their energies by 0.00 eV at +1, −0.04 eV at 0 and −0.02 eV at −1. In that cell they and the perfect crystal were last relaxed with four k-points in place of one, which by itself changed their energies by up to 0.02 eV, except that a state with a trapped or a widely spread carrier kept one, and takes that change from a state without it. HSE06 wasn't run in that cell, and its energies at those charges are given the same changes. Any other charge takes the change of the nearest one that was repeated.", "As the Fermi level rises through the gap, the defect's charge goes from +1 to −1. (+1/−1) lies 0.39 eV above the valence-band top and 1.05 eV below the conduction-band bottom. It takes more than one electron at once (negative U), and there the charge 0 lies 0.28 eV higher.", "Counting from the valence-band top, the study from r²SCAN+rVV10's energies, in HSE06's gap of 1.41 eV on r²SCAN's structure, has (+1/−1) at 0.32 eV.", "At a charge of −1, it has 6 Se at 2.92 to 3.08 Å, where Sb had 5 Se at 2.64 to 3.23 Å, and lies 0.3 Å off the site. At a charge of +1, it has 7 Se at 2.93 to 3.19 Å, where Sb had 4 Se at 2.64 to 3.23 Å, and lies 0.7 Å off the site, and one Se atom has moved 0.9 Å off its site, and two Se have formed a bond of 2.38 Å.", "The defect's own relaxation in HSE06 gained 0.03 eV at +1, 0.01 eV at 0 and 0.01 eV at −1."], "on DD-RSH-CAM": ["Our DFT code then relaxed the perfect cell and three of the defect's structures in DD-RSH-CAM, on the same lattice but without dispersion forces. The perfect cell's atoms moved by up to 0.03 Å, which gained 0.07 eV, and the defect's structures were given the same moves beforehand. The valence-band top and the gap of 1.37 eV are DD-RSH-CAM's by our DFT code for the crystal's own cell, whose atoms were relaxed likewise, but on a k-mesh and with its symmetry kept. That widened the gap by 0.02 eV. DD-RSH-CAM's share of exact exchange falls from 100% at short range to 7% at long range, which is the inverse of the crystal's electronic permittivity, and is half way between at 0.4 Å.", "At each structure's end our DFT code searched for a lower electronic state, with the net spin free. The atoms were held in that search, so it can miss a state that is lower only once they have moved. For the states that count it found none more than 0.03 eV lower.", "With r²SCAN+rVV10, VASP also relaxed the states that are stable or nearly so in a larger supercell, of 120 atoms whose images lie 16.7 Å apart, and corrected them likewise. That changed their energies by 0.00 eV at +1, −0.04 eV at 0 and −0.02 eV at −1. In that cell they and the perfect crystal were last relaxed with four k-points in place of one, which by itself changed their energies by up to 0.02 eV, except that a state with a trapped or a widely spread carrier kept one, and takes that change from a state without it. DD-RSH-CAM wasn't run in that cell, and its energies at those charges are given the same changes. Any other charge takes the change of the nearest one that was repeated.", "As the Fermi level rises through the gap, the defect's charge goes from +1 to −1. (+1/−1) lies 0.35 eV above the valence-band top and 1.02 eV below the conduction-band bottom. It takes more than one electron at once (negative U), and there the charge 0 lies 0.23 eV higher.", "Counting from the valence-band top, the study from r²SCAN+rVV10's energies, in HSE06's gap of 1.4 eV, has (+1/−1) at 0.32 eV. That puts (+1/−1) 1.10 eV below HSE06's conduction-band bottom.", "At a charge of −1, it has 7 Se at 2.92 to 3.55 Å, where Sb had 5 Se at 2.65 to 3.23 Å, and lies 0.3 Å off the site. At a charge of +1, it has 7 Se at 2.93 to 3.18 Å, where Sb had 5 Se at 2.65 to 3.23 Å, and lies 0.7 Å off the site, and one Se atom has moved 0.8 Å off its site, and two Se have formed a bond of 2.38 Å.", "The defect's own relaxation in DD-RSH-CAM gained 0.02 eV at +1, 0.01 eV at 0 and 0.01 eV at −1."]}, "run_times": ["HSE06 single point, with a search for lower states, in our DFT code (60 atoms): 223 s on 8 vCPUs (AMD EPYC).", "HSE06 relaxation, with a search for lower states, in our DFT code, 4 runs (60 atoms): 258 to 1,863 s each on 8 vCPUs (AMD EPYC, Intel Xeon).", "HSE06 band edges of the host in our DFT code (20 atoms): 21 s on 16 vCPUs (AMD EPYC).", "HSE06 relaxation of the host's own cell in our DFT code (20 atoms): 90 s on 8 vCPUs (AMD EPYC).", "HSE06 band edges of the host in our DFT code (20 atoms): 42 s on 8 vCPUs (Intel Xeon).", "DD-RSH-CAM single point, with a search for lower states, in our DFT code (60 atoms): 271 s on 8 vCPUs (AMD EPYC).", "DD-RSH-CAM relaxation, with a search for lower states, in our DFT code, 4 runs (60 atoms): 269 to 2,742 s each on 8 vCPUs (AMD EPYC, Intel Xeon).", "DD-RSH-CAM band edges of the host in our DFT code (20 atoms): 33 s on 16 vCPUs (AMD EPYC).", "DD-RSH-CAM relaxation of the host's own cell in our DFT code (20 atoms): 147 s on 8 vCPUs (AMD EPYC).", "DD-RSH-CAM band edges of the host in our DFT code (20 atoms): 92 s on 8 vCPUs (AMD EPYC).", "HSE06 single point of a reference in our DFT code, 2 runs (1 to 2 atoms): 12 to 18 s each on 8 vCPUs (AMD EPYC).", "r²SCAN+rVV10 single point, with a search for lower states, in our DFT code, 3 runs (60 atoms): 88 to 104 s each on 8 vCPUs (AMD EPYC, Intel Xeon).", "r²SCAN+rVV10 single point of a reference in our DFT code, 2 runs (1 to 2 atoms): 4 to 10 s each on 8 vCPUs (AMD EPYC)."]}